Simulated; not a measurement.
{"formula": "Mg6AgIn5", "space_group": "Cmmm", "property": "plasma frequency and Fermi velocity", "method": {"name": "r²SCAN", "program": "The DFT code and BoltzTraP2 26.3.1", "known_error": "In our tests on 28 metals, its plasma frequencies missed the measured ones by 13% in the median and were mostly too high, most of all in the magnets Fe and FeSn, at 1.7 and 2.6 times the measured."}, "notes": ["BoltzTraP2 interpolated the bands from 13338 irreducible k-points. The sums over the Fermi surface are at 300 K, without spin–orbit coupling. The plasma frequency is Drude's, unscreened. All electrons are taken to have one mean free path λ, which isn't calculated. Correlations that make electrons heavier are left out."], "values": {"plasma_frequency_eV": 7.85, "rms_fermi_velocity_1e5_m_per_s": 12.2, "resistivity_times_mean_free_path_1e-16_ohm_m2": 10.3, "lowest_plasma_frequency_eV": 7.6, "highest_plasma_frequency_eV": 8.26, "resistivity_times_mean_free_path_along_best_axis_1e-16_ohm_m2": 9.51, "resistivity_times_mean_free_path_along_worst_axis_1e-16_ohm_m2": 10.9}, "structure": {"cell": {"a": 4.484, "b": 13.483, "c": 8.678}, "sites": [["Mg", "4k", 0, 0, 0.2416], ["Mg", "8n", 0, 0.3355, 0.2405], ["Ag", "2b", 0.5, 0, 0], ["In", "2c", 0.5, 0, 0.5], ["In", "4i", 0, 0.1607, 0], ["In", "4j", 0, 0.1677, 0.5]], "relaxed_in": "r²SCAN", "starting_structure": "a calculated one from the Alexandria database"}, "ground_state": {"method": "r²SCAN", "program": "dft", "energy_above_hull_meV_per_atom": 14, "magnetic_order": "none"}, "notes_on_the_results": {"notes": ["The plasma frequency is 8.26 eV along a, 7.66 along b and 7.60 along c, with a root mean square of 7.85. On their own k-mesh, these sums have 0.34 states per eV and atom at the Fermi level.", "The resistivity times λ is 9.51 × 10⁻¹⁶ Ω m² along a, 10.7 along c and 10.9 along b, with a harmonic mean of 10.3."]}, "run_times": {"this_property": ["r²SCAN single point with band energies, 24 runs (12 atoms, 162 k-points): from 5 s (bands at 66 k-points) to 58 s (bands at 1,667 k-points) on 16 vCPUs (AMD EPYC), summing to 14 min.", "BoltzTraP2, band interpolation and Boltzmann transport, 5 runs (12 atoms, 9 bands): from 15 s (66 irreducible k-points) to 60 s (2,423 irreducible k-points) on 4 vCPUs (AMD EPYC), summing to 2.3 min.", "BoltzTraP2, band interpolation and Boltzmann transport, 2 runs (12 atoms, 9 bands): 2.8 min (6,380 irreducible k-points) and 13 min (13,338 irreducible k-points) on 32 vCPUs (AMD EPYC).", "Together these used 12 vCPU-hours."]}}